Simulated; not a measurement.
{"formula": "LaOsSi", "space_group": "P4/nmm", "property": "Mössbauer parameters", "of": {"nucleus": "189Os"}, "method": {"name": "r²SCAN", "program": "dft", "known_error": "These runs use's own PAW data, which differ from the ground state's."}, "notes": ["The parameters are for atoms at rest. Velocities are for the γ ray of 36.2 keV. The coupling is eQVzz, for the ground level's tabulated quadrupole moment Q of +860 mb (Stone, IAEA, INDC(NDS)-0833, 2021).", "The isomer shift is against a source of ¹⁸⁹Ir, from the density at the nucleus by a straight line that is fitted to the measured shifts of 5 sites. So few sites, none of them in an alloy, make the known error itself unsure, and three of them are complex ions, which we calculated in salts of our own choice. We haven't compared this nucleus's calculated couplings with measured ones.", "Spin–orbit coupling is left out, which can move the gradients at and beside Os. In our tests it moved some heavy elements' by next to nothing, and Bi's in Bi₂Se₃ by over half."], "structure": {"origin_choice": 2, "cell": {"a": 4.254, "c": 7.223}, "sites": [["La", "2c", 0.25, 0.25, 0.3137], ["Os", "2a", 0.75, 0.25, 0], ["Si", "2c", 0.25, 0.25, 0.8361]], "relaxed_in": "r²SCAN", "starting_structure": "a calculated one from the Open Quantum Materials Database"}, "values": {"sites": {"Os": {"isomer_shift_mm_per_s": -0.07, "quadrupole_coupling_mm_per_s": 11.73, "Vzz_1e21_V_per_m2": 16.5, "asymmetry": 0, "Vzz_axis": "along c"}}}, "ground_state": {"method": "r²SCAN", "program": "dft", "energy_above_hull_meV_per_atom": 0, "magnetic_order": "none"}, "notes_on_the_results": {"notes": ["By Löwdin's projections in the DFT code, Os's d orbitals hold 7.18 electrons, and dxy + dx²−y² − (dxz + dyz)/2 − dz² is −0.21, with z along the axis of Vzz. These counts move charge from anions to cations, so they compare only between sites with like neighbours, and to about 0.03 electron. A positive imbalance makes Vzz more positive, but uneven p orbitals, which aren't counted, often outweigh it."]}, "run_times": {"this_property": ["r²SCAN single point with electric field gradients (6 atoms, 3,072 k-points): 82 s on 4 vCPUs (Intel Xeon).", "r²SCAN single point with electric field gradients on a coarser k-mesh as a check (6 atoms, 1,440 k-points): 19 s on 4 vCPUs (Intel Xeon).", "r²SCAN single point (6 atoms, 640 k-points): 7 s on 4 vCPUs (AMD EPYC).", "Together these used 7.2 vCPU-minutes."]}}